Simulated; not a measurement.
{"formula": "C4H5LiO2", "space_group": "C2/c", "property": "band gap under pressure", "method": {"name": "r²SCAN+rVV10, from cells of slightly less and more volume with the shape and atoms relaxed, at 0 K", "program": "dft", "known_error": "In our tests of r²SCAN on nine mostly stiff crystals without moments, the gap's dE/d ln V was on average 1.0 eV from the measured one and its dE/dP 7 meV per GPa, though a soft crystal's error per GPa can be many times that."}, "notes": ["Its molecules, chains or layers are only weakly bound to one another, so the modulus, and any slope per GPa, is rough.", "The remaining notes are on the crystal's structure and ground state.", "The gap in r²SCAN+rVV10 is typically 20 to 30% too narrow, by our tests."], "values": {"gap_slope_with_pressure_meV_per_GPa": -166, "gap_slope_with_log_volume_eV": 2.56, "least_direct_gap_slope_with_log_volume_eV": 1.52, "hydrostatic_bulk_modulus_GPa": 15.4}, "structure": {"cell": {"a": 21.005, "b": 5.039, "c": 8.522, "beta": 104.27}, "sites": [["Li", "8f", 0.2459, 0.1477, 0.1474], ["H", "8f", 0.0055, 0.2856, 0.1081], ["H", "8f", 0.0564, 0.0002, 0.1263], ["H", "8f", 0.0678, 0.2726, 0.0041], ["H", "8f", 0.1079, 0.4445, 0.7551], ["H", "8f", 0.1359, -0.0057, 0.3925], ["C", "8f", 0.0557, 0.2162, 0.1173], ["C", "8f", 0.1025, 0.3406, 0.2569], ["C", "8f", 0.1386, 0.2088, 0.3841], ["C", "8f", 0.1839, 0.3442, 0.5214], ["O", "8f", 0.1966, 0.4125, 0.0088], ["O", "8f", 0.2082, 0.2066, 0.6466]], "relaxed_in": "r²SCAN+rVV10", "starting_structure": "a measured one from the Crystallography Open Database"}, "ground_state": {"method": "r²SCAN+rVV10", "program": "dft", "energy_above_hull_meV_per_atom": 129, "band_gap_eV": 4.04, "magnetic_order": "none"}, "notes_on_the_results": {"notes": ["With 2% less and more volume (steps of 0.02 in ln V), and the shape and atoms relaxed, the pressure changes by +0.33 and −0.28 GPa, which is a bulk modulus of 15.4 GPa. Each 1% of volume changes a by 0.64%, b by 0.18% and c by 0.25%, and the angles too.", "The r²SCAN+rVV10 gap changes by −54 meV when squeezed and by +49 meV when stretched, so dE/d ln V is 2.56 eV and dE/dP is −166.2 meV per GPa.", "The least direct gap changes by −31 meV when squeezed and by +30 meV when stretched, so its dE/d ln V is 1.52 eV and its dE/dP is −98.8 meV per GPa.", "The remaining notes are on the crystal's structure and ground state.", "Its volume ends 8% smaller than in the measured structure from which it began. The calculation leaves out thermal and zero-point expansion."]}, "run_times": {"this_property": ["r²SCAN+rVV10 relaxation in a fixed cell, 9 runs (48 atoms, 96 k-points): from 13 s (2 steps) to 54 s (10 steps) on 16 vCPUs (AMD EPYC), summing to 4.0 min.", "r²SCAN+rVV10 single point with band energies, 3 runs (48 atoms, 24 k-points, bands at 32 k-points): 8 to 10 s each on 16 vCPUs (AMD EPYC), summing to 28 s.", "Together these used 71 vCPU-minutes."]}}